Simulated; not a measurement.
{"formula": "SrCoO3", "space_group": "R-3m", "property": "shifts of the vibrations at Γ with pressure", "method": {"name": "harmonic modes at Γ, from force constants by displacements in r²SCAN+U, in cells with 2% less and more volume, with the shape and atoms relaxed, in the same magnetic order", "program": "The DFT code, with our own scripts for the modes and their slopes", "known_error": "In our only test on a metal, Sb, the slope was nearly twice the measured one, while in 14 insulators without moments, half of 62 measured slopes, all under 10 cm⁻¹ per GPa, were met within 0.4."}, "notes": ["A Grüneisen parameter is −d ln ν/d ln V, and a slope is that times the frequency over the bulk modulus, both at zero pressure and 0 K.", "In our tests, two codes' Grüneisen parameters differed by up to 0.15 for lines above 170 cm⁻¹, and mostly by up to 0.4 for those from 90 to 150, and none under 90 was compared. For a line near 90 cm⁻¹ that pressure softens fast, they were −5.9 and −4.4.", "In our tests on 20 non-magnetic metals in r²SCAN, 1.5 times the k-points along each axis changed the highest line's Grüneisen parameter by 3% or less in 18, and by 10 and 14% in the other two.", "The k-points can move a metal's low modes far: in our tests a denser mesh raised one by half in one metal, and made a large imaginary one real in another.", "The remaining notes are on the crystal's structure and ground state.", "A real form can lie above another if it is made at high pressure or temperature. DFT can also misrank two forms, as r²SCAN puts rutile above anatase, and hcp Co above bcc.", "r²SCAN+U can choose the wrong magnetic order, or give one to a crystal that really has none.", "With a U, an order of the d orbitals can distort a crystal far more than it really does."], "caution": "Some of these results are doubtful; see the notes after them.", "values": {"highest_mode_slope_cm-1_per_GPa": 7.5, "highest_mode_gruneisen_parameter": 2.11, "least_gruneisen_parameter_of_modes_from_50_cm-1": 1.33, "modes": [{"frequency_cm-1": 162, "symmetry": "A2u", "allowed_in": "infrared", "gruneisen_parameter": 4.5, "slope_cm-1_per_GPa": 4.8, "kinetic_energy_and_motion": "Co 68%, Sr 26%"}, {"frequency_cm-1": 163, "symmetry": "Eu", "allowed_in": "infrared", "gruneisen_parameter": 2.5, "slope_cm-1_per_GPa": 2.7, "kinetic_energy_and_motion": "Sr 55%, Co 25%, O 20%"}, {"frequency_cm-1": 181, "symmetry": "A2u", "allowed_in": "infrared", "gruneisen_parameter": 5.66, "slope_cm-1_per_GPa": 6.7, "kinetic_energy_and_motion": "O 70%, Sr 29%"}, {"frequency_cm-1": 253, "symmetry": "A1u", "allowed_in": "neither Raman nor infrared", "gruneisen_parameter": 1.33, "slope_cm-1_per_GPa": 2.2, "kinetic_energy_and_motion": "O 100%"}, {"frequency_cm-1": 259, "symmetry": "Eu", "allowed_in": "infrared", "gruneisen_parameter": 2.02, "slope_cm-1_per_GPa": 3.4, "kinetic_energy_and_motion": "O 86%"}, {"frequency_cm-1": 278, "symmetry": "Eu", "allowed_in": "infrared", "gruneisen_parameter": 2.08, "slope_cm-1_per_GPa": 3.8, "kinetic_energy_and_motion": "O 71%, Co 29%"}, {"frequency_cm-1": 513, "symmetry": "A2u", "allowed_in": "infrared", "gruneisen_parameter": 2.34, "slope_cm-1_per_GPa": 7.9, "kinetic_energy_and_motion": "O 99%; stretches Co–O"}, {"frequency_cm-1": 540, "symmetry": "Eu", "allowed_in": "infrared", "gruneisen_parameter": 2.11, "slope_cm-1_per_GPa": 7.5, "kinetic_energy_and_motion": "O 98%; stretches Co–O"}], "bulk_modulus_GPa": 153, "percent_change_of_axes_for_1_percent_of_volume": {"a": 0.34, "c": 0.31}}, "structure": {"cell": {"a": 5.436, "c": 6.576}, "sites": [["Sr", "3a", 0, 0, 0], ["Co", "3b", 0, 0, 0.5], ["O", "9e", 0.5, 0, 0]], "relaxed_in": "r²SCAN+U (U = 2.3 eV on Co)", "starting_structure": "a measured one from the Crystallography Open Database"}, "ground_state": {"method": "r²SCAN+U", "program": "dft", "energy_above_hull_meV_per_atom": 86, "magnetic_order": "ferromagnetic", "kind_of_order_is_decided_in_this_method": false}, "notes_on_the_results": {"notes": ["If it's really a metal, free electrons largely hide the infrared lines.", "Its harmonic spectrum, by frozen waves, isn't settled, since shifts of the atoms by about 0.003 Å changed the energy or the moments by more than harmonic forces allow. So its stability isn't known, and the same may have spoilt the numbers here.", "The remaining notes are on the crystal's structure and ground state.", "The crystal's structure is within 0.1 Å of space group Pm-3m.", "The crystal's relaxation began in space group Pm-3m with 5 atoms in the primitive cell, and didn't keep that symmetry.", "Another structure of this formula, one built by analogy with a form of BaSr₃Co₄O₁₂, in space group Pnma, lies 83 meV per atom below the crystal.", "The magnetic order is undecided, since the lowest states are too close to rank with confidence.", "The Co ions lie on a symmetry axis and, by a rough count from the net moment, may have their d level partly filled, and no run started from a Jahn–Teller distortion that alternates from ion to ion. So r²SCAN+U could have missed a gap that needs such a distortion, or an order of the orbitals or charges.", "The crystal comes out as a metal with its U, which suits insulators: a U favours moments, and an order of charges or orbitals that would open a gap can be missed."]}, "run_times": {"this_property": ["r²SCAN+U relaxation in a fixed cell, 5 runs (5 atoms, 1,458 k-points, spin-polarised, 1 step): 7 to 21 s each on 16 vCPUs, summing to 51 s.", "r²SCAN+U finite-difference Γ-point phonons with their ground state, 3 runs (5 atoms, 1,458 k-points, spin-polarised): 1.8 to 2.2 min each on 16 vCPUs (AMD EPYC), summing to 5.8 min.", "Together these used 1.8 vCPU-hours."]}}